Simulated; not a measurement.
{"series": "Sharp joins with Ir(001)", "what_changes": "the other conductor, and with it the match of the lattices", "about": "These values are gathered from the members' own records, and the series may have further members that aren't given here. A pair of members is compared in the methods that have both. The methods disagree on it if two put it in opposite orders, each by more than any stated margin, and it's otherwise too close to tell if one is within that margin. Signs are counted likewise. A percentage is null where the mean size is within the margin. Agreement between methods doesn't show that they're right.", "quantities": [{"quantity": "the specific resistance at 300 K, in fΩ m²", "methods_and_checks": ["Landauer transmission at zero bias between perfect leads, by plane-wave DFT, with every method on one structure. The value is 1/G − (1/G₁ + 1/G₂)/2, where G₁ and G₂ are the ballistic conductances of the two leads alone. This method missed its lab check. On sharp joins of 27 pairs of elemental metals, the main method differed from the resistances measured in cold, mostly sputtered multilayers by a factor of 1.8 on average, with 16 too high, and several off by over threefold. A magnet counted by a quarter of the sum of its two spins' resistances. Without the 4 pairs that mix most in those samples the mean factor was 1.6. Where two pairs' measurements differ by over 75%, it ordered them rightly 83% of the time. Through a layer of h-BN it was many orders of magnitude under the one measurement, whose transferred sheet may not have been in clean contact. We found no usable measurement for a conducting liner, a residue or a compound's join."], "members": [{"member": "Cu(001)", "note": "10:9 cells of Cu:Ir, with their closest rows 18° apart and strains of up to 1.0%. Other forms, in r²SCAN: 0.879 (0.01 J/m² higher).", "r²SCAN": 0.837, "PBEsol": 0.841, "LAK": 0.862, "PBEsol+SOC": 0.88}, {"member": "Mo(001)", "note": "10:13 cells of Mo:Ir, with their closest rows 15° apart and strains of up to 0.8%. Other forms, in r²SCAN: 1.37 (0.01 J/m² higher).", "r²SCAN": 1.41, "PBEsol": 1.33, "LAK": 1.53, "PBEsol+SOC": 1.35}, {"member": "Rh(001)", "note": "4:4 cells of Rh:Ir, with their closest rows 0° apart and strains of up to 0.6%.", "r²SCAN": 0.0678, "PBEsol": 0.0625, "LAK": 0.0839, "PBEsol+SOC": 0.0847}], "agreement": {"margin": 0.02, "all methods": {"on_each_member's_sign": {"agree": 3, "disagree": 0}, "on_each_pair's_order": {"agree": 3, "disagree": 0}}, "PBEsol against r²SCAN": {"on_each_member's_sign": {"agree": 3, "disagree": 0}, "on_each_pair's_order": {"agree": 3, "disagree": 0}, "mean_difference": -0.0271, "mean_absolute_difference_as_percent_of_the_mean_size": 3.9, "mean_absolute_difference_in_changes_between_members_as_percent_of_their_mean_size": 6.3}, "LAK against r²SCAN": {"on_each_member's_sign": {"agree": 3, "disagree": 0}, "on_each_pair's_order": {"agree": 3, "disagree": 0}, "mean_difference": 0.0537, "mean_absolute_difference_as_percent_of_the_mean_size": 7.0, "mean_absolute_difference_in_changes_between_members_as_percent_of_their_mean_size": 7.7}, "PBEsol+SOC against r²SCAN": {"on_each_member's_sign": {"agree": 3, "disagree": 0}, "on_each_pair's_order": {"agree": 3, "disagree": 0}, "mean_difference": -3.33e-05, "mean_absolute_difference_as_percent_of_the_mean_size": 5.2, "mean_absolute_difference_in_changes_between_members_as_percent_of_their_mean_size": 7.7}}}, {"quantity": "the work of adhesion (the least, where several interfaces were parted), in J/m²", "methods_and_checks": ["Plane-wave DFT, at 0 K, with the other methods as single points. Works of adhesion missed our lab check, on 12 similar pairs, nearly all with Cu. Clean cells at 0 K differed from the measurements, most of which were made hot, by 99% of their size on average (10 too high)."], "members": [{"member": "Cu(001)", "note": "10:9 cells of Cu:Ir, with their closest rows 18° apart and strains of up to 1.0%.", "r²SCAN": 3.74, "PBEsol": 3.9, "RPBE": 2.92}, {"member": "Mo(001)", "note": "10:13 cells of Mo:Ir, with their closest rows 15° apart and strains of up to 0.8%.", "r²SCAN": 5.17, "PBEsol": 5.24, "RPBE": 4.35}, {"member": "Rh(001)", "note": "4:4 cells of Rh:Ir, with their closest rows 0° apart and strains of up to 0.6%.", "r²SCAN": 5.9, "PBEsol": 6.26, "RPBE": 4.88}], "agreement": {"margin": 0.05, "all methods": {"on_each_member's_sign": {"agree": 3, "disagree": 0}, "on_each_pair's_order": {"agree": 3, "disagree": 0}}, "PBEsol against r²SCAN": {"on_each_member's_sign": {"agree": 3, "disagree": 0}, "on_each_pair's_order": {"agree": 3, "disagree": 0}, "mean_difference": 0.197, "mean_absolute_difference_as_percent_of_the_mean_size": 4.0, "mean_absolute_difference_in_changes_between_members_as_percent_of_their_mean_size": 13.4}, "RPBE against r²SCAN": {"on_each_member's_sign": {"agree": 3, "disagree": 0}, "on_each_pair's_order": {"agree": 3, "disagree": 0}, "mean_difference": -0.887, "mean_absolute_difference_as_percent_of_the_mean_size": 18.0, "mean_absolute_difference_in_changes_between_members_as_percent_of_their_mean_size": 9.3}}}]}